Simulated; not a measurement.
{"formula": "KAg2MnCl8", "space_group": "P-1", "property": "relaxed structure and formation energy", "method": {"name": "r²SCAN+U+rVV10 (U = 1.7 eV on Mn)", "program": "dft", "known_error": "On oxides and halides with a U in our tests, it missed measured formation enthalpies by 0.03 eV per atom and volumes by 2% on average. Its competing phases and elements may have used any of our builds. Put on one zero, their energies agreed within 0.13 meV per atom in nine of ten, but about one magnetic run in fifty ended in another state."}, "notes": ["DFT took every step of the relaxation. No distortion of lower symmetry was looked for, except any that an order of spins or orbitals brings, so the crystal may be unstable against one.", "The hull is built from a list of measured and predicted phases of these elements, in the same method. Most of those were relaxed by a learned potential and then loosely by DFT, which in a few left the potential's cell as it was.", "The energies of the metals with a U, and of O₂, F₂ and Cl₂, each have a shift that is fitted to measured formation enthalpies.", "A label such as Cl1 counts that element's sites, in the structure's order.", "The formation energy is relative to bcc K, fcc Ag, Mn's fitted energy and Cl₂'s fitted energy.", "Our list of phases has no other structure of this formula, so none was compared.", "Its gap is called direct or indirect in the zone of the magnetic cell, which is twice as large as the crystal's primitive cell and folds its bands.", "r²SCAN+U+rVV10 can choose the wrong magnetic order, or give one to a crystal that really has none."], "caution": "Some of these results are doubtful; see the notes after them.", "structure": {"cell": {"a": 6.336, "b": 6.476, "c": 8.055, "alpha": 98.49, "beta": 115.43, "gamma": 80.15}, "sites": [["K", "1a", 0, 0, 0], ["Ag", "2i", 0.4593, 0.3866, 0.7652], ["Mn", "1b", 0, 0, 0.5], ["Cl", "2i", 0.1539, 0.2747, 0.4583], ["Cl", "2i", 0.2422, 0.7406, 0.3537], ["Cl", "2i", 0.2236, 0.4941, 0.9485], ["Cl", "2i", 0.315, 0.9521, 0.7778]], "relaxed_in": "r²SCAN+U+rVV10 (U = 1.7 eV on Mn)", "before_relaxation": {"source": "a calculated one from the Alexandria database", "space_group": "P-1", "cell": {"a": 6.546, "b": 6.714, "c": 8.404, "alpha": 93.72, "beta": 111.69, "gamma": 94.89}, "sites": [["K", "1a", 0, 0, 0], ["Ag", "2i", 0.424, 0.4064, 0.7868], ["Mn", "1b", 0, 0, 0.5], ["Cl", "2i", 0.1714, 0.312, 0.4855], ["Cl", "2i", 0.1969, 0.8505, 0.365], ["Cl", "2i", 0.2184, 0.4968, 0.9865], ["Cl", "2i", 0.2778, 0.97, 0.7597]]}}, "values": {"formation_energy_eV_per_atom": -1.012, "energy_above_hull_meV_per_atom": 57, "band_gap_eV": 0.37, "gap_is_direct": false, "least_direct_gap_eV": 0.45, "density_g_per_cm3": 3.36, "volume_Å3_per_atom": 24.42, "magnetic_order": "antiferromagnetic", "kind_of_order_is_decided_in_this_method": true, "net_moment_μB_per_formula_unit": 0.0, "dimensions_of_bonding": 3, "is_polar": false, "nearest_neighbours_Å": {"Mn–Cl": 2.29, "Ag–Cl": 2.44, "K–Cl": 3.16}, "neighbours": {"K": "12 Cl at 3.16 to 3.97 Å and 2 Ag at 3.81 Å", "Ag": "5 Cl (4 at 2.44 to 2.49 and 1 at 3.13 Å) [1 more Cl at 3.62 Å]", "Mn": "6 Cl (2 at 2.29, 2 at 2.30 and 2 at 2.58 Å) [MnCl₆ octahedron, uneven bonds, angles 87 to 93°]", "Cl1": "1 Mn at 2.30 Å, 1 Ag at 2.49 Å (Mn–Cl–Ag 107°) and 1 K at 3.65 Å", "Cl2": "1 Ag at 2.44 Å, 1 Mn at 2.58 Å (Ag–Cl–Mn 159°) and 1 K at 3.17 Å", "Cl3": "2 Ag at 2.44 and 2.48 Å (97° apart) and 2 K at 3.38 and 3.86 Å", "Cl4": "1 Mn at 2.29 Å, 1 Ag at 3.13 Å and 1 K at 3.16 Å"}, "shortest_distances_of_other_pairs_Å": {"Ag–Ag": 3.7, "Ag–Mn": 3.86}, "lowest_mixture_of_other_formulas": [{"formula": "Ag3Cl5", "space_group": "C2/m", "share_of_atoms": 0.444, "formation_energy_eV_per_atom": -0.551, "structure_is_by_analogy": true}, {"formula": "K2MnCl6", "space_group": "Fm-3m", "share_of_atoms": 0.375, "formation_energy_eV_per_atom": -1.639, "structure_is_from": "the Materials Project"}, {"formula": "MnCl3", "space_group": "P-1", "share_of_atoms": 0.167, "formation_energy_eV_per_atom": -1.253, "structure_is_by_analogy": true}, {"formula": "Cl2", "share_of_atoms": 0.014}], "energy_above_that_mixture_meV_per_atom": 57, "lower_form_from_a_second_start": {"space_group": "P-1", "cell": {"a": 6.917, "b": 6.223, "c": 9.247, "alpha": 90.41, "beta": 130.49, "gamma": 84.49}, "sites": [["K", "1a", 0, 0, 0], ["Ag", "2i", 0.3495, 0.4436, 0.609], ["Mn", "1b", 0, 0, 0.5], ["Cl", "2i", -0.0296, 0.3095, 0.318], ["Cl", "2i", 0.2826, 0.7832, 0.4483], ["Cl", "2i", 0.2491, 0.4695, 1.1157], ["Cl", "2i", 0.4, 1.1359, 0.7946]]}}, "notes_on_the_results": {"notes": ["The crystal's relaxation moved far from the starting structure.", "Through its 5 Cl, Ag shares edges with 1 Ag and 1 Mn, and a corner with 1 Mn. Through its 6 Cl, Mn shares edges with 2 Ag, and corners with 2 Ag. That count leaves out K.", "Started from a learned potential's guess instead, DFT relaxes the crystal into another form, with space group P-1 and 25.04 Å³ per atom, which is 12 meV per atom lower, and which the energy above the hull doesn't count. That form is antiferromagnetic, with moments of up to 4.43 μB within atomic spheres.", "Neighbours in that form: K has 10 Cl at 3.26 to 3.61 Å. Ag has 6 Cl (4 at 2.36 to 2.46 and 2 at 3.00 to 3.13 Å) [AgCl₆ octahedron, uneven bonds, angles 78 to 97°]. Mn has 6 Cl (2 at 2.47, 2 at 2.53 and 2 at 2.56 Å) [MnCl₆ octahedron, angles 87 to 93°]. Cl1 and Cl2 have 2 Ag (1 at 2.42 to 2.46 and 1 at 3.00 to 3.13 Å), 1 Mn at 2.47 to 2.56 Å and 1 K at 3.45 to 3.61 Å. Cl3 has 1 Ag at 2.36 Å, 1 Cl at 2.60 Å (Ag–Cl–Cl 150°) and 2 K at 3.34 and 3.40 Å. Cl4 has 1 Ag at 2.42 Å, 1 Mn at 2.53 Å (Ag–Cl–Mn 91°) and 1 K at 3.26 Å. The shortest Ag–Mn distance is 3.54 Å and Ag–Ag 3.83 Å.", "The other values and the later notes are of the crystal, and not of that form.", "Occupations of the d shells' natural orbitals, out of 1 for each spin, with U = 1.7 eV on Mn: Mn, majority 1.00 × 2, 0.99, 0.95, 0.62 and minority 0.27, 0.16, 0.07, 0.06 × 2.", "The electrons with a U may settle in several states, and this is the lowest that a search found in this cell.", "The crystal has moments on Ag, which has no U, and in our tests on such compounds the gap in r²SCAN+U+rVV10 was typically a third of HSE06's."]}, "run_times": {"relaxation_and_ground_state": ["The learned potential PET-OMat, first guess at the structure, which DFT may not use (12 atoms): 14 s on 4 vCPUs (AMD EPYC).", "r²SCAN+U+rVV10 single point, 64 runs (spin-polarised): from 7 s (12 atoms, 32 k-points) to 91 s (24 atoms, 160 k-points) on 16 vCPUs (Intel Xeon), summing to 20 min.", "r²SCAN+U+rVV10 search for the lowest filling of the orbitals, 4 runs (spin-polarised, light settings): from 44 s to 65 s (both of those: 24 atoms, 6 k-points) on 4 vCPUs (Intel Xeon), summing to 3.9 min.", "r²SCAN+U+rVV10 relaxation, 5 runs (12 atoms, spin-polarised): from 18 s (36 k-points, 2 steps) to 1.7 min (120 k-points, 31 steps) on 16 vCPUs, summing to 4.2 min.", "r²SCAN+U+rVV10 single point (12 atoms, 48 k-points, spin-polarised, light settings): 18 s on 16 vCPUs (Intel Xeon).", "r²SCAN+U+rVV10 single point with band energies, 2 runs (24 atoms, 72 k-points, spin-polarised): 85 s (bands at 156 k-points) and 93 s (bands at 67 k-points) on 16 vCPUs (Intel Xeon).", "Together these used 7.7 vCPU-hours."]}}